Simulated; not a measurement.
{"material": "amorphous SnO₂ on GaN", "family": "amorphous insulators on GaN and silicon carbide", "design": {"channel": "GaN", "host": "Sn", "guest": null, "share": 0.5, "nitrogen": 0}, "what": "one periodic stack of amorphous SnO₂ and GaN(0001), with two interfaces", "formula": "Ga120Sn38H18N120O85", "method": "Quenched from the melt with the learned potential PET-MAD, and partly relaxed in r²SCAN with the channel's inner planes held. The barriers use this stack's line-up, HSE06 edges for the channel, and dielectric-dependent PBE0 edges for the vibrating glass. The channel is two mirrored halves, whose backs are capped with hydrogen and face each other across a gap.", "check_against_measurements": {"summary": "Barriers for holes were compared with 18 photoemission values from three groups, mostly of simple oxides on GaN. A change of insulator within one group's values was 0.63 eV off, against 1.03 eV for predicting no change, but among the metal oxides alone it was hardly better than predicting no change. Barriers for electrons failed the same check (1.6 eV off, no better than no change), and oxynitrides, the interface's own dipole and the other properties are unchecked.", "properties": {"barrier for holes": {"bar": "missed, with an error in a change of 0.63 eV, where 0.5 was allowed and predicting no change gives 1.03", "least_change_taken_as_resolved": "0.65 eV"}}, "failed": {"barrier for electrons": "an error in a change of 1.63 eV, against a bar of 0.50 and 1.60 for predicting no change"}}, "known_limit": "Against 12 measured cases on GaN and SiC, ten of this method's conduction edges were within about 0.8 eV, as often high as low. MgO's was about 3 eV too low, and that of an oxide of Al and Ti 1.5 eV too high. So a change in the barrier for electrons between insulators was no better than predicting none.", "caveats": ["By our own rule, a cell is partly crystallised if its cations' strongest Bragg peak is over half a perfect crystal's. Glassy ones have 0.15 to 0.4 of it, and some lie between.", "The hybrid's gaps of these glasses can miss those of real films by about 2 eV either way. Silica's is 9.9 eV against a measured 8.9 (Afanas'ev and Stesmans, 2000), and MgO's barriers on GaN are 2.3 eV for holes and 0.1 for electrons, against a measured 1.2 and 2.8 (Supardan and colleagues, 2019)."], "quench_ps": 14.1, "partly_crystallised": false, "strongest_bragg_peak_of_the_cations": 0.427, "barriers_ev": {"electrons": -0.818, "holes": 0.552}, "r2scan_gap_at_one_k_point_ev": 1.531, "largest_force_left_ev_angstrom": 0.095, "structure_from_learned_potential": {"lattice_angstrom": [[9.567, 5.524, 0.0], [-9.567, 5.524, 0.0], [0.0, 0.0, 46.202]], "sites_fractional": [["Ga", 0.0037, 0.5046, 0.6042], ["Ga", 0.1647, 0.8356, 0.6064], ["Ga", 0.0007, 0.0012, 0.6084], ["Ga", 0.1673, 0.334, 0.6075], ["Ga", 0.3363, 0.6689, 0.6037], ["Ga", 0.3323, 0.1697, 0.6096], ["Ga", 0.4988, 0.4986, 0.6098], ["Ga", 0.6675, 0.8346, 0.6072], ["Ga", 0.4967, 0.0, 0.6068], ["Ga", 0.6702, 0.3355, 0.6068], ["Ga", 0.8343, 0.6675, 0.6064], ["Ga", 0.8307, 0.1664, 0.6088], ["N", 0.171, 0.672, 0.5917], ["N", 0.3339, 0.0052, 0.5936], ["N", 0.1654, 0.1671, 0.5939], ["N", 0.335, 0.4989, 0.5931], ["N", 0.5035, 0.8374, 0.5928], ["N", 0.502, 0.335, 0.5945], ["N", 0.6643, 0.6654, 0.5943], ["N", 0.8339, 0.0016, 0.5942], ["N", 0.6656, 0.1661, 0.5936], ["N", 0.8344, 0.5018, 0.5925], ["N", 0.9966, 0.835, 0.5927], ["N", 0.9987, 0.3317, 0.5939], ["Ga", 0.1673, 0.668, 0.5502], ["Ga", 0.3336, 0.0014, 0.5515], ["Ga", 0.1666, 0.1663, 0.5517], ["Ga", 0.334, 0.499, 0.551], ["Ga", 0.5012, 0.8346, 0.5507], ["Ga", 0.4998, 0.3334, 0.552], ["Ga", 0.6657, 0.6659, 0.5516], ["Ga", 0.8339, 0.0005, 0.5517], ["Ga", 0.6669, 0.1665, 0.5514], ["Ga", 0.8329, 0.5002, 0.5506], ["Ga", 0.9995, 0.8339, 0.551], ["Ga", 0.9997, 0.3321, 0.5514], ["N", 0.0, 0.5, 0.5372], ["N", 0.1667, 0.8333, 0.5372], ["N", 0.0, 0.0, 0.5372], ["N", 0.1667, 0.3333, 0.5372], ["N", 0.3333, 0.6667, 0.5372], ["N", 0.3333, 0.1667, 0.5372], ["N", 0.5, 0.5, 0.5372], ["N", 0.6667, 0.8333, 0.5372], ["N", 0.5, 0.0, 0.5372], ["N", 0.6667, 0.3333, 0.5372], ["N", 0.8333, 0.6667, 0.5372], ["N", 0.8333, 0.1667, 0.5372], ["Ga", 0.0, 0.5, 0.4949], ["Ga", 0.1667, 0.8333, 0.4949], ["Ga", 0.0, 0.0, 0.4949], ["Ga", 0.1667, 0.3333, 0.4949], ["Ga", 0.3333, 0.6667, 0.4949], ["Ga", 0.3333, 0.1667, 0.4949], ["Ga", 0.5, 0.5, 0.4949], ["Ga", 0.6667, 0.8333, 0.4949], ["Ga", 0.5, 0.0, 0.4949], ["Ga", 0.6667, 0.3333, 0.4949], ["Ga", 0.8333, 0.6667, 0.4949], ["Ga", 0.8333, 0.1667, 0.4949], ["N", 0.1667, 0.6667, 0.481], ["N", 0.3333, 1.0, 0.481], ["N", 0.1667, 0.1667, 0.481], ["N", 0.3333, 0.5, 0.481], ["N", 0.5, 0.8333, 0.481], ["N", 0.5, 0.3333, 0.481], ["N", 0.6667, 0.6667, 0.481], ["N", 0.8333, 1.0, 0.481], ["N", 0.6667, 0.1667, 0.481], ["N", 0.8333, 0.5, 0.481], ["N", 0.0, 0.8333, 0.481], ["N", 1.0, 0.3333, 0.481], ["Ga", 0.1667, 0.6667, 0.4386], ["Ga", 0.3333, 1.0, 0.4386], ["Ga", 0.1667, 0.1667, 0.4386], ["Ga", 0.3333, 0.5, 0.4386], ["Ga", 0.5, 0.8333, 0.4386], ["Ga", 0.5, 0.3333, 0.4386], ["Ga", 0.6667, 0.6667, 0.4386], ["Ga", 0.8333, 1.0, 0.4386], ["Ga", 0.6667, 0.1667, 0.4386], ["Ga", 0.8333, 0.5, 0.4386], ["Ga", 0.0, 0.8333, 0.4386], ["Ga", 1.0, 0.3333, 0.4386], ["N", 0.0, 0.5, 0.4248], ["N", 0.1667, 0.8333, 0.4248], ["N", 0.0, 0.0, 0.4248], ["N", 0.1667, 0.3333, 0.4248], ["N", 0.3333, 0.6667, 0.4248], ["N", 0.3333, 0.1667, 0.4248], ["N", 0.5, 0.5, 0.4248], ["N", 0.6667, 0.8333, 0.4248], ["N", 0.5, 0.0, 0.4248], ["N", 0.6667, 0.3333, 0.4248], ["N", 0.8333, 0.6667, 0.4248], ["N", 0.8333, 0.1667, 0.4248], ["Ga", 0.0, 0.5, 0.3824], ["Ga", 0.1667, 0.8333, 0.3824], ["Ga", 0.0, 0.0, 0.3824], ["Ga", 0.1667, 0.3333, 0.3824], ["Ga", 0.3333, 0.6667, 0.3824], ["Ga", 0.3333, 0.1667, 0.3824], ["Ga", 0.5, 0.5, 0.3824], ["Ga", 0.6667, 0.8333, 0.3824], ["Ga", 0.5, 0.0, 0.3824], ["Ga", 0.6667, 0.3333, 0.3824], ["Ga", 0.8333, 0.6667, 0.3824], ["Ga", 0.8333, 0.1667, 0.3824], ["N", 0.1667, 0.6667, 0.3686], ["N", 0.3333, 1.0, 0.3686], ["N", 0.1667, 0.1667, 0.3686], ["N", 0.3333, 0.5, 0.3686], ["N", 0.5, 0.8333, 0.3686], ["N", 0.5, 0.3333, 0.3686], ["N", 0.6667, 0.6667, 0.3686], ["N", 0.8333, 1.0, 0.3686], ["N", 0.6667, 0.1667, 0.3686], ["N", 0.8333, 0.5, 0.3686], ["N", 0.0, 0.8333, 0.3686], ["N", 1.0, 0.3333, 0.3686], ["H", 0.3333, 1.0, 0.3465], ["H", 0.1667, 0.1667, 0.3465], ["H", 0.3333, 0.5, 0.3465], ["H", 0.5, 0.8333, 0.3465], ["H", 0.6667, 0.6667, 0.3465], ["H", 0.6667, 0.1667, 0.3465], ["H", 0.8333, 0.5, 0.3465], ["H", 0.0, 0.8333, 0.3465], ["H", 1.0, 0.3333, 0.3465], ["Ga", 0.9975, 0.4968, 0.9981], ["Ga", 0.1666, 0.8304, 0.9976], ["Ga", 0.9973, 0.9986, 0.9986], ["Ga", 0.1693, 0.3298, 0.0015], ["Ga", 0.3297, 0.6595, 0.9988], ["Ga", 0.3285, 0.1632, 0.9992], ["Ga", 0.4989, 0.5001, 0.0024], ["Ga", 0.6647, 0.8321, 0.9994], ["Ga", 0.4965, 0.9978, 0.0043], ["Ga", 0.6624, 0.334, 0.0002], ["Ga", 0.8334, 0.6663, 0.9996], ["Ga", 0.8283, 0.1645, 0.9992], ["N", 0.163, 0.6639, 0.0128], ["N", 0.3268, 0.9965, 0.0143], ["N", 0.162, 0.1593, 0.0145], ["N", 0.3318, 0.4971, 0.0156], ["N", 0.497, 0.8275, 0.0141], ["N", 0.4942, 0.3291, 0.014], ["N", 0.6691, 0.6687, 0.0142], ["N", 0.8321, 0.0, 0.0134], ["N", 0.6653, 0.1689, 0.0148], ["N", 0.8322, 0.4996, 0.0138], ["N", 0.0007, 0.8331, 0.0125], ["N", 0.9992, 0.3308, 0.0124], ["Ga", 0.1663, 0.6665, 0.0552], ["Ga", 0.3311, 0.9993, 0.0563], ["Ga", 0.166, 0.1651, 0.0562], ["Ga", 0.3332, 0.5001, 0.0568], ["Ga", 0.4996, 0.8312, 0.0562], ["Ga", 0.4991, 0.3322, 0.0561], ["Ga", 0.6678, 0.6676, 0.0562], ["Ga", 0.8337, 0.0002, 0.0556], ["Ga", 0.6675, 0.1679, 0.0565], ["Ga", 0.8336, 0.5003, 0.0558], ["Ga", 0.0007, 0.8337, 0.0552], ["Ga", 0.9999, 0.3334, 0.0554], ["N", 0.0, 0.5, 0.0701], ["N", 0.1667, 0.8333, 0.0701], ["N", 0.0, 0.0, 0.0701], ["N", 0.1667, 0.3333, 0.0701], ["N", 0.3333, 0.6667, 0.0701], ["N", 0.3333, 0.1667, 0.0701], ["N", 0.5, 0.5, 0.0701], ["N", 0.6667, 0.8333, 0.0701], ["N", 0.5, 0.0, 0.0701], ["N", 0.6667, 0.3333, 0.0701], ["N", 0.8333, 0.6667, 0.0701], ["N", 0.8333, 0.1667, 0.0701], ["Ga", 0.0, 0.5, 0.1124], ["Ga", 0.1667, 0.8333, 0.1124], ["Ga", 0.0, 0.0, 0.1124], ["Ga", 0.1667, 0.3333, 0.1124], ["Ga", 0.3333, 0.6667, 0.1124], ["Ga", 0.3333, 0.1667, 0.1124], ["Ga", 0.5, 0.5, 0.1124], ["Ga", 0.6667, 0.8333, 0.1124], ["Ga", 0.5, 0.0, 0.1124], ["Ga", 0.6667, 0.3333, 0.1124], ["Ga", 0.8333, 0.6667, 0.1124], ["Ga", 0.8333, 0.1667, 0.1124], ["N", 0.1667, 0.6667, 0.1263], ["N", 0.3333, 1.0, 0.1263], ["N", 0.1667, 0.1667, 0.1263], ["N", 0.3333, 0.5, 0.1263], ["N", 0.5, 0.8333, 0.1263], ["N", 0.5, 0.3333, 0.1263], ["N", 0.6667, 0.6667, 0.1263], ["N", 0.8333, 1.0, 0.1263], ["N", 0.6667, 0.1667, 0.1263], ["N", 0.8333, 0.5, 0.1263], ["N", 0.0, 0.8333, 0.1263], ["N", 1.0, 0.3333, 0.1263], ["Ga", 0.1667, 0.6667, 0.1686], ["Ga", 0.3333, 1.0, 0.1686], ["Ga", 0.1667, 0.1667, 0.1686], ["Ga", 0.3333, 0.5, 0.1686], ["Ga", 0.5, 0.8333, 0.1686], ["Ga", 0.5, 0.3333, 0.1686], ["Ga", 0.6667, 0.6667, 0.1686], ["Ga", 0.8333, 1.0, 0.1686], ["Ga", 0.6667, 0.1667, 0.1686], ["Ga", 0.8333, 0.5, 0.1686], ["Ga", 0.0, 0.8333, 0.1686], ["Ga", 1.0, 0.3333, 0.1686], ["N", 0.0, 0.5, 0.1825], ["N", 0.1667, 0.8333, 0.1825], ["N", 0.0, 0.0, 0.1825], ["N", 0.1667, 0.3333, 0.1825], ["N", 0.3333, 0.6667, 0.1825], ["N", 0.3333, 0.1667, 0.1825], ["N", 0.5, 0.5, 0.1825], ["N", 0.6667, 0.8333, 0.1825], ["N", 0.5, 0.0, 0.1825], ["N", 0.6667, 0.3333, 0.1825], ["N", 0.8333, 0.6667, 0.1825], ["N", 0.8333, 0.1667, 0.1825], ["Ga", 0.0, 0.5, 0.2249], ["Ga", 0.1667, 0.8333, 0.2249], ["Ga", 0.0, 0.0, 0.2249], ["Ga", 0.1667, 0.3333, 0.2249], ["Ga", 0.3333, 0.6667, 0.2249], ["Ga", 0.3333, 0.1667, 0.2249], ["Ga", 0.5, 0.5, 0.2249], ["Ga", 0.6667, 0.8333, 0.2249], ["Ga", 0.5, 0.0, 0.2249], ["Ga", 0.6667, 0.3333, 0.2249], ["Ga", 0.8333, 0.6667, 0.2249], ["Ga", 0.8333, 0.1667, 0.2249], ["N", 0.1667, 0.6667, 0.2387], ["N", 0.3333, 1.0, 0.2387], ["N", 0.1667, 0.1667, 0.2387], ["N", 0.3333, 0.5, 0.2387], ["N", 0.5, 0.8333, 0.2387], ["N", 0.5, 0.3333, 0.2387], ["N", 0.6667, 0.6667, 0.2387], ["N", 0.8333, 1.0, 0.2387], ["N", 0.6667, 0.1667, 0.2387], ["N", 0.8333, 0.5, 0.2387], ["N", 0.0, 0.8333, 0.2387], ["N", 1.0, 0.3333, 0.2387], ["H", 0.3333, 1.0, 0.2608], ["H", 0.1667, 0.1667, 0.2608], ["H", 0.3333, 0.5, 0.2608], ["H", 0.5, 0.8333, 0.2608], ["H", 0.6667, 0.6667, 0.2608], ["H", 0.6667, 0.1667, 0.2608], ["H", 0.8333, 0.5, 0.2608], ["H", 0.0, 0.8333, 0.2608], ["H", 1.0, 0.3333, 0.2608], ["O", 0.7068, 0.3347, 0.6463], ["O", 0.9372, 0.8448, 0.7961], ["O", 0.4941, 0.9897, 0.6477], ["Sn", 0.8665, 0.4941, 0.6726], ["O", 0.2493, 0.057, 0.9067], ["O", 0.4691, 0.4333, 0.7274], ["Sn", 0.0868, 0.1444, 0.7445], ["Sn", 0.1647, 0.1643, 0.9322], ["O", 0.4919, 0.1962, 0.696], ["Sn", 0.3159, 0.3207, 0.6756], ["O", 0.0121, 0.5138, 0.7452], ["O", 0.4843, 0.9912, 0.9653], ["Sn", 0.841, 0.8563, 0.9302], ["Sn", 0.591, 0.8912, 0.8294], ["O", 0.9655, 0.484, 0.9584], ["O", 0.7674, 0.1638, 0.7456], ["O", 0.5605, 0.7634, 0.755], ["Sn", 0.8752, 0.0876, 0.8761], ["Sn", 0.83, 0.744, 0.8339], ["Sn", 0.6809, 0.2076, 0.7777], ["O", 0.2339, 0.1853, 0.7098], ["O", 0.0576, 0.773, 0.7524], ["O", 0.0914, 0.3267, 0.7479], ["Sn", 0.5147, 0.5652, 0.8765], ["O", 0.73, 0.0663, 0.8479], ["Sn", 0.8982, 0.6104, 0.7697], ["O", 0.3028, 0.6153, 0.9611], ["O", 0.6822, 0.8586, 0.9596], ["O", 0.5032, 0.4981, 0.6508], ["O", 0.2898, 0.8641, 0.8654], ["O", 0.2004, 0.0566, 0.7575], ["Sn", 0.0665, 0.4291, 0.8826], ["O", 0.1838, 0.0905, 0.8418], ["Sn", 0.1954, 0.7468, 0.8307], ["O", 0.9664, 0.1644, 0.7026], ["O", 0.6607, 0.3569, 0.9606], ["O", 0.5074, 0.1952, 0.7522], ["O", 0.5426, 0.7014, 0.696], ["O", 0.7487, 0.4117, 0.7578], ["O", 0.7061, 0.514, 0.6935], ["O", 0.3554, 0.8975, 0.7387], ["O", 0.9276, 0.4692, 0.862], ["O", 0.1168, 0.1632, 0.7939], ["O", 0.7525, 0.9618, 0.9087], ["O", 0.0382, 0.2624, 0.8559], ["Sn", 0.627, 0.987, 0.9369], ["Sn", 0.4253, 0.8302, 0.7712], ["Sn", 0.338, 0.7355, 0.8865], ["O", 0.8937, 0.9892, 0.7472], ["O", 0.8143, 0.4931, 0.9154], ["O", 0.6938, 0.802, 0.8104], ["Sn", 0.4266, 0.5864, 0.7306], ["O", 0.8197, 0.5737, 0.8104], ["Sn", 0.1413, 0.9949, 0.8005], ["O", 0.2586, 0.9091, 0.8024], ["O", 0.212, 0.5873, 0.8564], ["O", 0.7957, 0.1616, 0.9598], ["O", 0.8973, 0.9201, 0.8588], ["O", 0.2212, 0.3127, 0.9643], ["O", 0.6622, 0.8264, 0.6482], ["O", 0.3264, 0.1911, 0.6484], ["Sn", 0.4827, 0.8216, 0.6722], ["Sn", 0.6546, 0.5117, 0.9351], ["O", 0.4025, 0.6145, 0.9047], ["O", 0.6795, 0.59, 0.8555], ["Sn", 0.3423, 0.4874, 0.9385], ["O", 0.5942, 0.996, 0.7898], ["O", 0.2334, 0.445, 0.8045], ["O", 0.997, 0.0064, 0.9575], ["O", 0.8049, 0.1439, 0.6489], ["Sn", 0.1861, 0.527, 0.6683], ["O", 0.7628, 0.317, 0.7005], ["Sn", 0.7668, 0.8252, 0.7691], ["O", 0.0256, 0.5308, 0.6431], ["Sn", 0.1572, 0.7296, 0.723], ["O", 0.8446, 0.8369, 0.6902], ["O", 0.3901, 0.7687, 0.8124], ["O", 0.2863, 0.7115, 0.6932], ["O", 0.3516, 0.6702, 0.6436], ["O", 0.1708, 0.8232, 0.9563], ["O", 0.8407, 0.6799, 0.9586], ["Sn", 0.9249, 0.3079, 0.7238], ["O", 0.184, 0.3588, 0.6475], ["O", 0.8955, 0.3359, 0.7958], ["O", 0.191, 0.9186, 0.702], ["O", 0.477, 0.4246, 0.9112], ["O", 0.6349, 0.2593, 0.8153], ["Sn", 0.3362, 0.0735, 0.7266], ["O", 0.3113, 0.1329, 0.959], ["Sn", 0.0318, 0.856, 0.6731], ["Sn", 0.6121, 0.3722, 0.7263], ["O", 0.9001, 0.2674, 0.9028], ["O", 0.0154, 0.4432, 0.6915], ["O", 0.1318, 0.6104, 0.908], ["O", 0.9953, 0.6737, 0.6929], ["O", 0.6095, 0.1467, 0.9194], ["O", 0.515, 0.5238, 0.9632], ["O", 0.1578, 0.8525, 0.6444], ["Sn", 0.2032, 0.2898, 0.8309], ["O", 0.6437, 0.9929, 0.6919], ["O", 0.0752, 0.6122, 0.8001], ["O", 0.2883, 0.4661, 0.6971], ["O", 0.4264, 0.881, 0.9173], ["O", 0.034, 0.7885, 0.846], ["O", 0.3686, 0.4064, 0.8538], ["Sn", 0.633, 0.1593, 0.6728], ["O", 0.9894, 0.9988, 0.649], ["O", 0.8318, 0.6572, 0.6469], ["O", 0.0178, 0.059, 0.9015], ["O", 0.7499, 0.6522, 0.7544], ["O", 0.5177, 0.7613, 0.8631], ["O", 0.9863, 0.8061, 0.9099], ["Sn", 0.1011, 0.4634, 0.7804], ["Sn", 0.7908, 0.3122, 0.9337], ["Sn", 0.0926, 0.9473, 0.8756], ["O", 0.1854, 0.3468, 0.9117], ["Sn", 0.8194, 0.406, 0.8281], ["O", 0.2888, 0.6285, 0.7526], ["Sn", 0.6732, 0.6568, 0.6727], ["Sn", 0.0062, 0.6558, 0.9323], ["O", 0.6872, 0.6824, 0.9127], ["Sn", 0.8391, 0.0137, 0.6758], ["Sn", 0.3515, 0.9989, 0.9356]]}, "structure_after_r2scan": {"lattice_angstrom": [[9.567, 5.524, 0.0], [-9.567, 5.524, 0.0], [0.0, 0.0, 46.202]], "sites_fractional": [["Ga", 0.0028, 0.5036, 0.6047], ["Ga", 0.1639, 0.8348, 0.6068], ["Ga", 0.9999, 0.0005, 0.6082], ["Ga", 0.166, 0.3331, 0.6073], ["Ga", 0.3356, 0.6678, 0.6039], ["Ga", 0.3315, 0.1692, 0.6094], ["Ga", 0.4983, 0.498, 0.6097], ["Ga", 0.6669, 0.8339, 0.6071], ["Ga", 0.4958, 0.9991, 0.6069], ["Ga", 0.6694, 0.3349, 0.6069], ["Ga", 0.834, 0.6667, 0.6066], ["Ga", 0.8293, 0.1654, 0.6084], ["N", 0.17, 0.6708, 0.592], ["N", 0.3325, 0.0038, 0.5939], ["N", 0.1648, 0.1667, 0.5939], ["N", 0.3343, 0.4981, 0.5931], ["N", 0.5027, 0.8365, 0.5929], ["N", 0.5012, 0.3343, 0.5945], ["N", 0.6643, 0.6651, 0.5944], ["N", 0.8332, 0.0008, 0.5941], ["N", 0.6641, 0.1654, 0.5935], ["N", 0.8341, 0.5013, 0.5927], ["N", 0.9964, 0.8344, 0.5929], ["N", 0.9978, 0.3312, 0.5939], ["Ga", 0.1671, 0.6679, 0.5504], ["Ga", 0.3333, 0.0012, 0.5516], ["Ga", 0.1665, 0.1664, 0.5516], ["Ga", 0.3338, 0.4989, 0.551], ["Ga", 0.501, 0.8346, 0.5507], ["Ga", 0.4998, 0.3334, 0.5519], ["Ga", 0.6658, 0.6659, 0.5516], ["Ga", 0.8339, 0.0004, 0.5516], ["Ga", 0.6665, 0.1664, 0.5513], ["Ga", 0.833, 0.5002, 0.5507], ["Ga", 0.9994, 0.8338, 0.551], ["Ga", 0.9997, 0.3322, 0.5513], ["N", 0.0, 0.5, 0.5372], ["N", 0.1667, 0.8333, 0.5372], ["N", 0.0, 0.0, 0.5372], ["N", 0.1667, 0.3333, 0.5372], ["N", 0.3333, 0.6667, 0.5372], ["N", 0.3333, 0.1667, 0.5372], ["N", 0.5, 0.5, 0.5372], ["N", 0.6667, 0.8333, 0.5372], ["N", 0.5, 0.0, 0.5372], ["N", 0.6667, 0.3333, 0.5372], ["N", 0.8333, 0.6667, 0.5372], ["N", 0.8333, 0.1667, 0.5372], ["Ga", 0.0, 0.5, 0.4949], ["Ga", 0.1667, 0.8333, 0.4949], ["Ga", 0.0, 0.0, 0.4949], ["Ga", 0.1667, 0.3333, 0.4949], ["Ga", 0.3333, 0.6667, 0.4949], ["Ga", 0.3333, 0.1667, 0.4949], ["Ga", 0.5, 0.5, 0.4949], ["Ga", 0.6667, 0.8333, 0.4949], ["Ga", 0.5, 0.0, 0.4949], ["Ga", 0.6667, 0.3333, 0.4949], ["Ga", 0.8333, 0.6667, 0.4949], ["Ga", 0.8333, 0.1667, 0.4949], ["N", 0.1667, 0.6667, 0.481], ["N", 0.3333, 1.0, 0.481], ["N", 0.1667, 0.1667, 0.481], ["N", 0.3333, 0.5, 0.481], ["N", 0.5, 0.8333, 0.481], ["N", 0.5, 0.3333, 0.481], ["N", 0.6667, 0.6667, 0.481], ["N", 0.8333, 1.0, 0.481], ["N", 0.6667, 0.1667, 0.481], ["N", 0.8333, 0.5, 0.481], ["N", 0.0, 0.8333, 0.481], ["N", 1.0, 0.3333, 0.481], ["Ga", 0.1667, 0.6667, 0.4386], ["Ga", 0.3333, 1.0, 0.4386], ["Ga", 0.1667, 0.1667, 0.4386], ["Ga", 0.3333, 0.5, 0.4386], ["Ga", 0.5, 0.8333, 0.4386], ["Ga", 0.5, 0.3333, 0.4386], ["Ga", 0.6667, 0.6667, 0.4386], ["Ga", 0.8333, 1.0, 0.4386], ["Ga", 0.6667, 0.1667, 0.4386], ["Ga", 0.8333, 0.5, 0.4386], ["Ga", 0.0, 0.8333, 0.4386], ["Ga", 1.0, 0.3333, 0.4386], ["N", 0.0, 0.5, 0.4248], ["N", 0.1667, 0.8333, 0.4248], ["N", 0.0, 0.0, 0.4248], ["N", 0.1667, 0.3333, 0.4248], ["N", 0.3333, 0.6667, 0.4248], ["N", 0.3333, 0.1667, 0.4248], ["N", 0.5, 0.5, 0.4248], ["N", 0.6667, 0.8333, 0.4248], ["N", 0.5, 0.0, 0.4248], ["N", 0.6667, 0.3333, 0.4248], ["N", 0.8333, 0.6667, 0.4248], ["N", 0.8333, 0.1667, 0.4248], ["Ga", 0.0, 0.5, 0.3824], ["Ga", 0.1667, 0.8333, 0.3824], ["Ga", 0.0, 0.0, 0.3824], ["Ga", 0.1667, 0.3333, 0.3824], ["Ga", 0.3333, 0.6667, 0.3824], ["Ga", 0.3333, 0.1667, 0.3824], ["Ga", 0.5, 0.5, 0.3824], ["Ga", 0.6667, 0.8333, 0.3824], ["Ga", 0.5, 0.0, 0.3824], ["Ga", 0.6667, 0.3333, 0.3824], ["Ga", 0.8333, 0.6667, 0.3824], ["Ga", 0.8333, 0.1667, 0.3824], ["N", 0.1667, 0.6667, 0.3686], ["N", 0.3333, 1.0, 0.3686], ["N", 0.1667, 0.1667, 0.3686], ["N", 0.3333, 0.5, 0.3686], ["N", 0.5, 0.8333, 0.3686], ["N", 0.5, 0.3333, 0.3686], ["N", 0.6667, 0.6667, 0.3686], ["N", 0.8333, 1.0, 0.3686], ["N", 0.6667, 0.1667, 0.3686], ["N", 0.8333, 0.5, 0.3686], ["N", 0.0, 0.8333, 0.3686], ["N", 1.0, 0.3333, 0.3686], ["H", 0.3333, 1.0, 0.3465], ["H", 0.1667, 0.1667, 0.3465], ["H", 0.3333, 0.5, 0.3465], ["H", 0.5, 0.8333, 0.3465], ["H", 0.6667, 0.6667, 0.3465], ["H", 0.6667, 0.1667, 0.3465], ["H", 0.8333, 0.5, 0.3465], ["H", 0.0, 0.8333, 0.3465], ["H", 1.0, 0.3333, 0.3465], ["Ga", 0.0, 0.4984, 0.9984], ["Ga", 0.1687, 0.8314, 0.9985], ["Ga", 0.0004, 0.0007, 0.9986], ["Ga", 0.1723, 0.3316, 0.0015], ["Ga", 0.3327, 0.6609, 0.9989], ["Ga", 0.3313, 0.1647, 0.9994], ["Ga", 0.5024, 0.5018, 0.0022], ["Ga", 0.6675, 0.8345, 0.9992], ["Ga", 0.5002, 0.0005, 0.0039], ["Ga", 0.6658, 0.3349, 0.9998], ["Ga", 0.8363, 0.6682, 0.9996], ["Ga", 0.8323, 0.1668, 0.9996], ["N", 0.1661, 0.6649, 0.0128], ["N", 0.3301, 0.9979, 0.0142], ["N", 0.165, 0.1612, 0.0144], ["N", 0.3353, 0.4986, 0.0154], ["N", 0.4997, 0.8301, 0.0138], ["N", 0.4978, 0.3306, 0.0138], ["N", 0.6718, 0.6708, 0.014], ["N", 0.8351, 0.0015, 0.0134], ["N", 0.6687, 0.1706, 0.0147], ["N", 0.8348, 0.5013, 0.0136], ["N", 0.0034, 0.835, 0.0125], ["N", 0.0028, 0.3331, 0.0125], ["Ga", 0.1666, 0.6665, 0.0553], ["Ga", 0.3318, 0.9995, 0.0563], ["Ga", 0.1662, 0.1654, 0.0562], ["Ga", 0.3335, 0.5002, 0.0568], ["Ga", 0.4999, 0.8317, 0.056], ["Ga", 0.4995, 0.3324, 0.056], ["Ga", 0.6681, 0.668, 0.0561], ["Ga", 0.8339, 0.0003, 0.0557], ["Ga", 0.6677, 0.1682, 0.0565], ["Ga", 0.8338, 0.5005, 0.0558], ["Ga", 0.0008, 0.8339, 0.0554], ["Ga", 0.0003, 0.3336, 0.0555], ["N", 0.0, 0.5, 0.0701], ["N", 0.1667, 0.8333, 0.0701], ["N", 0.0, 0.0, 0.0701], ["N", 0.1667, 0.3333, 0.0701], ["N", 0.3333, 0.6667, 0.0701], ["N", 0.3333, 0.1667, 0.0701], ["N", 0.5, 0.5, 0.0701], ["N", 0.6667, 0.8333, 0.0701], ["N", 0.5, 0.0, 0.0701], ["N", 0.6667, 0.3333, 0.0701], ["N", 0.8333, 0.6667, 0.0701], ["N", 0.8333, 0.1667, 0.0701], ["Ga", 0.0, 0.5, 0.1124], ["Ga", 0.1667, 0.8333, 0.1124], ["Ga", 0.0, 0.0, 0.1124], ["Ga", 0.1667, 0.3333, 0.1124], ["Ga", 0.3333, 0.6667, 0.1124], ["Ga", 0.3333, 0.1667, 0.1124], ["Ga", 0.5, 0.5, 0.1124], ["Ga", 0.6667, 0.8333, 0.1124], ["Ga", 0.5, 0.0, 0.1124], ["Ga", 0.6667, 0.3333, 0.1124], ["Ga", 0.8333, 0.6667, 0.1124], ["Ga", 0.8333, 0.1667, 0.1124], ["N", 0.1667, 0.6667, 0.1263], ["N", 0.3333, 1.0, 0.1263], ["N", 0.1667, 0.1667, 0.1263], ["N", 0.3333, 0.5, 0.1263], ["N", 0.5, 0.8333, 0.1263], ["N", 0.5, 0.3333, 0.1263], ["N", 0.6667, 0.6667, 0.1263], ["N", 0.8333, 1.0, 0.1263], ["N", 0.6667, 0.1667, 0.1263], ["N", 0.8333, 0.5, 0.1263], ["N", 0.0, 0.8333, 0.1263], ["N", 1.0, 0.3333, 0.1263], ["Ga", 0.1667, 0.6667, 0.1686], ["Ga", 0.3333, 1.0, 0.1686], ["Ga", 0.1667, 0.1667, 0.1686], ["Ga", 0.3333, 0.5, 0.1686], ["Ga", 0.5, 0.8333, 0.1686], ["Ga", 0.5, 0.3333, 0.1686], ["Ga", 0.6667, 0.6667, 0.1686], ["Ga", 0.8333, 1.0, 0.1686], ["Ga", 0.6667, 0.1667, 0.1686], ["Ga", 0.8333, 0.5, 0.1686], ["Ga", 0.0, 0.8333, 0.1686], ["Ga", 1.0, 0.3333, 0.1686], ["N", 0.0, 0.5, 0.1825], ["N", 0.1667, 0.8333, 0.1825], ["N", 0.0, 0.0, 0.1825], ["N", 0.1667, 0.3333, 0.1825], ["N", 0.3333, 0.6667, 0.1825], ["N", 0.3333, 0.1667, 0.1825], ["N", 0.5, 0.5, 0.1825], ["N", 0.6667, 0.8333, 0.1825], ["N", 0.5, 0.0, 0.1825], ["N", 0.6667, 0.3333, 0.1825], ["N", 0.8333, 0.6667, 0.1825], ["N", 0.8333, 0.1667, 0.1825], ["Ga", 0.0, 0.5, 0.2249], ["Ga", 0.1667, 0.8333, 0.2249], ["Ga", 0.0, 0.0, 0.2249], ["Ga", 0.1667, 0.3333, 0.2249], ["Ga", 0.3333, 0.6667, 0.2249], ["Ga", 0.3333, 0.1667, 0.2249], ["Ga", 0.5, 0.5, 0.2249], ["Ga", 0.6667, 0.8333, 0.2249], ["Ga", 0.5, 0.0, 0.2249], ["Ga", 0.6667, 0.3333, 0.2249], ["Ga", 0.8333, 0.6667, 0.2249], ["Ga", 0.8333, 0.1667, 0.2249], ["N", 0.1667, 0.6667, 0.2387], ["N", 0.3333, 1.0, 0.2387], ["N", 0.1667, 0.1667, 0.2387], ["N", 0.3333, 0.5, 0.2387], ["N", 0.5, 0.8333, 0.2387], ["N", 0.5, 0.3333, 0.2387], ["N", 0.6667, 0.6667, 0.2387], ["N", 0.8333, 1.0, 0.2387], ["N", 0.6667, 0.1667, 0.2387], ["N", 0.8333, 0.5, 0.2387], ["N", 0.0, 0.8333, 0.2387], ["N", 1.0, 0.3333, 0.2387], ["H", 0.3333, 1.0, 0.2608], ["H", 0.1667, 0.1667, 0.2608], ["H", 0.3333, 0.5, 0.2608], ["H", 0.5, 0.8333, 0.2608], ["H", 0.6667, 0.6667, 0.2608], ["H", 0.6667, 0.1667, 0.2608], ["H", 0.8333, 0.5, 0.2608], ["H", 0.0, 0.8333, 0.2608], ["H", 1.0, 0.3333, 0.2608], ["O", 0.7046, 0.3343, 0.6464], ["O", 0.9502, 0.8528, 0.7956], ["O", 0.4919, 0.9877, 0.6478], ["Sn", 0.8661, 0.4922, 0.6731], ["O", 0.2597, 0.0568, 0.9067], ["O", 0.4714, 0.4358, 0.7334], ["Sn", 0.1041, 0.1497, 0.7482], ["Sn", 0.1745, 0.1687, 0.9321], ["O", 0.4941, 0.1942, 0.6961], ["Sn", 0.3093, 0.3142, 0.6752], ["O", 0.0141, 0.5138, 0.7463], ["O", 0.4974, 0.0076, 0.9646], ["Sn", 0.8481, 0.8574, 0.9305], ["Sn", 0.603, 0.896, 0.8291], ["O", 0.9756, 0.4891, 0.9584], ["O", 0.7703, 0.1641, 0.7458], ["O", 0.5682, 0.7705, 0.7551], ["Sn", 0.8896, 0.0938, 0.8758], ["Sn", 0.8442, 0.7519, 0.833], ["Sn", 0.6864, 0.2119, 0.7777], ["O", 0.2398, 0.1874, 0.7112], ["O", 0.0695, 0.7739, 0.7538], ["O", 0.0942, 0.3243, 0.7478], ["Sn", 0.5302, 0.5707, 0.8764], ["O", 0.7445, 0.0703, 0.8476], ["Sn", 0.9027, 0.6108, 0.7688], ["O", 0.3162, 0.6226, 0.9609], ["O", 0.6872, 0.8623, 0.9593], ["O", 0.5021, 0.4958, 0.6506], ["O", 0.3065, 0.867, 0.8648], ["O", 0.2129, 0.0543, 0.7584], ["Sn", 0.0829, 0.4336, 0.882], ["O", 0.2023, 0.095, 0.8416], ["Sn", 0.2103, 0.7466, 0.8307], ["O", 0.9647, 0.1671, 0.6997], ["O", 0.6704, 0.3584, 0.9599], ["O", 0.5104, 0.1934, 0.7522], ["O", 0.5435, 0.7003, 0.6962], ["O", 0.7494, 0.4137, 0.7575], ["O", 0.7004, 0.5092, 0.6939], ["O", 0.3605, 0.8961, 0.7378], ["O", 0.9412, 0.4708, 0.8617], ["O", 0.1298, 0.1626, 0.7943], ["O", 0.7681, 0.9684, 0.9088], ["O", 0.0549, 0.2664, 0.8553], ["Sn", 0.6392, 0.9955, 0.9362], ["Sn", 0.4297, 0.8357, 0.7716], ["Sn", 0.3539, 0.7406, 0.8865], ["O", 0.9082, 0.9988, 0.7467], ["O", 0.826, 0.4977, 0.9149], ["O", 0.7078, 0.8104, 0.8098], ["Sn", 0.4327, 0.5899, 0.7316], ["O", 0.8319, 0.5789, 0.8099], ["Sn", 0.1558, 0.9923, 0.8012], ["O", 0.2756, 0.9078, 0.8016], ["O", 0.2296, 0.59, 0.8567], ["O", 0.8064, 0.1672, 0.9601], ["O", 0.912, 0.9262, 0.8583], ["O", 0.2242, 0.3169, 0.964], ["O", 0.6609, 0.825, 0.6483], ["O", 0.3214, 0.185, 0.6485], ["Sn", 0.4823, 0.8198, 0.6721], ["Sn", 0.6642, 0.5126, 0.9349], ["O", 0.4193, 0.6214, 0.905], ["O", 0.6958, 0.6001, 0.8551], ["Sn", 0.3525, 0.4925, 0.9385], ["O", 0.5986, 0.0015, 0.7904], ["O", 0.2418, 0.4414, 0.8029], ["O", 0.0039, 0.0091, 0.9573], ["O", 0.7992, 0.1389, 0.6482], ["Sn", 0.1877, 0.5241, 0.6687], ["O", 0.7678, 0.315, 0.6997], ["Sn", 0.7775, 0.8338, 0.7682], ["O", 0.0221, 0.5217, 0.6439], ["Sn", 0.1579, 0.7256, 0.7229], ["O", 0.8418, 0.8343, 0.6902], ["O", 0.4025, 0.7665, 0.8123], ["O", 0.2874, 0.7109, 0.693], ["O", 0.3519, 0.6673, 0.6438], ["O", 0.1763, 0.823, 0.9569], ["O", 0.8468, 0.683, 0.9586], ["Sn", 0.9278, 0.3023, 0.7233], ["O", 0.1807, 0.3551, 0.6476], ["O", 0.9022, 0.3358, 0.7958], ["O", 0.1891, 0.9164, 0.7022], ["O", 0.4909, 0.4264, 0.9102], ["O", 0.6442, 0.2665, 0.8155], ["Sn", 0.3405, 0.0697, 0.7261], ["O", 0.3138, 0.133, 0.9592], ["Sn", 0.0289, 0.8528, 0.6734], ["Sn", 0.6086, 0.3712, 0.727], ["O", 0.9206, 0.2743, 0.9029], ["O", 0.0253, 0.4537, 0.6939], ["O", 0.1445, 0.6159, 0.9077], ["O", 0.9895, 0.6713, 0.6942], ["O", 0.6347, 0.1552, 0.9168], ["O", 0.5221, 0.5227, 0.9628], ["O", 0.1504, 0.8389, 0.6451], ["Sn", 0.22, 0.2941, 0.8305], ["O", 0.6414, 0.9904, 0.6921], ["O", 0.086, 0.6099, 0.8017], ["O", 0.2953, 0.4657, 0.6972], ["O", 0.4358, 0.8857, 0.9176], ["O", 0.0516, 0.7987, 0.8448], ["O", 0.3875, 0.4154, 0.8523], ["Sn", 0.6347, 0.1582, 0.6724], ["O", 0.9875, 0.995, 0.6489], ["O", 0.8305, 0.6545, 0.6473], ["O", 0.0348, 0.068, 0.9006], ["O", 0.7626, 0.6622, 0.7534], ["O", 0.5334, 0.7685, 0.8632], ["O", 0.9973, 0.8111, 0.9099], ["Sn", 0.1074, 0.4638, 0.7803], ["Sn", 0.8064, 0.3179, 0.9331], ["Sn", 0.1045, 0.9525, 0.8754], ["O", 0.2027, 0.3532, 0.9109], ["Sn", 0.8309, 0.4103, 0.8279], ["O", 0.2941, 0.6299, 0.7531], ["Sn", 0.6715, 0.6537, 0.6726], ["Sn", 0.0155, 0.6581, 0.9316], ["O", 0.6981, 0.6844, 0.9124], ["Sn", 0.8364, 0.0104, 0.6752], ["Sn", 0.3495, 0.9922, 0.9365]]}, "definitions": "The barrier for holes is the channel's valence edge less the insulator's, and that for electrons is the insulator's conduction edge less the channel's. By our own rule, the glass's valence edge passes over one filled level for every 20 anions, which in oxides usually puts it 0.2 to 0.7 eV under the highest, and with nitrogen can put it further. Its conduction edge passes over up to as many empty levels that are spread over fewer than ten atoms.", "run_times": ["r²SCAN and HSE06 on the channel's crystal (4 atoms): 11 s on 16 vCPUs (Intel Xeon).", "melt, quench and vibrations of the glass with PET-MAD, 6 runs (111 atoms): 838 to 2,584 s each on 4 vCPUs (AMD EPYC, Intel Xeon).", "r²SCAN relaxation of the glass in the DFT code, 6 runs (111 atoms): 96 to 337 s each on 16 vCPUs (AMD EPYC).", "levels of the glass in the DFT code, once with HSE06 and twice with dielectric-dependent PBE0, 6 runs (111 atoms): 281 to 1,157 s each on 16 vCPUs (AMD EPYC, Intel Xeon).", "melt and quench of the insulator on the channel with PET-MAD, 10 runs (291 atoms): 908 to 3,306 s each on 16 vCPUs (AMD EPYC, Intel Xeon).", "r²SCAN relaxation of the stack in the DFT code, 10 runs (381 atoms): 415 to 918 s each on 16 vCPUs (AMD EPYC, Intel Xeon)."]}